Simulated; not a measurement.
{"formula": "C14H9ClN2", "space_group": "P2_1", "property": "band gap", "method": {"name": "HSE06, without phonons or spin–orbit coupling, but for the values that name the coupling", "program": "dft", "known_error": ""}, "notes": ["HSE06's band edges were sought on its k-mesh, at points where the ground state's bands lie at or near their edges, and where its own levels pointed to a narrower gap. So a place that symmetry doesn't fix is usually taken from those bands, and is only rough.", "Coordinates of k are in the reciprocal axes of the conventional cell."], "structure": {"cell": {"a": 9.313, "b": 4.698, "c": 12.283, "beta": 103.81}, "sites": [["C", "2a", 0.0224, 0, 0.3782], ["C", "2a", 0.0524, 0.7354, 0.8255], ["C", "2a", 0.0938, 0.9171, 0.2923], ["C", "2a", 0.0964, 0.8672, 0.9314], ["C", "2a", 0.1224, 0.8171, 0.7393], ["C", "2a", 0.205, 0.0705, 0.951], ["C", "2a", 0.2115, 0.6997, 0.312], ["C", "2a", 0.2333, 0.0277, 0.7599], ["C", "2a", 0.2551, 0.553, 0.4139], ["C", "2a", 0.273, 0.1487, 0.8646], ["C", "2a", 0.2831, 0.6371, 0.2267], ["C", "2a", 0.3663, 0.3489, 0.4291], ["C", "2a", 0.3936, 0.4335, 0.2422], ["C", "2a", 0.4359, 0.2879, 0.3436], ["H", "2a", 0.0429, 0.8081, 0.9974], ["H", "2a", 0.0541, 0.9047, 0.4612], ["H", "2a", 0.2032, 0.596, 0.4824], ["H", "2a", 0.2376, 0.1736, 0.0321], ["H", "2a", 0.2512, 0.7514, 0.1482], ["H", "2a", 0.2855, 0.0882, 0.6934], ["H", "2a", 0.3988, 0.2352, 0.508], ["H", "2a", 0.4481, 0.3898, 0.1753], ["H", "2a", 0.4779, 0.6277, 0.6448], ["N", "2a", 0.0552, 0.0357, 0.192], ["N", "2a", 0.0824, 0.6925, 0.6366], ["Cl", "2a", 0.4103, 0.4059, 0.8943]], "relaxed_in": "r²SCAN+rVV10", "starting_structure": "a measured one from the Crystallography Open Database"}, "values": {"band_gap_eV": 3.27, "gap_type": "indirect", "valence_top_at": "near k = (0.29, 0.37, −0.53)", "conduction_bottom_at": "Γ", "least_direct_gap_eV": 3.36, "least_direct_gap_at": "near k = (0, 0.33, 0)", "band_gap_with_spin_orbit_eV": 3.27}, "ground_state": {"method": "r²SCAN+rVV10", "program": "dft", "energy_above_hull_meV_per_atom": 263, "band_gap_eV": 2.6, "magnetic_order": "none"}, "notes_on_the_results": {"notes": ["Spin–orbit coupling doesn't change the gap in r²SCAN on this structure, and so is taken not to change HSE06's.", "The remaining notes are on the crystal's structure and ground state.", "Its volume ends 6% smaller than in the measured structure from which it began. The calculation leaves out thermal and zero-point expansion."]}, "run_times": {"this_property": ["HSE06 single point with band energies (52 atoms, 18 k-points, bands at 10 k-points): 58 s on 16 vCPUs (AMD EPYC).", "r²SCAN single point, 2 runs (52 atoms): 8 s (18 k-points) and 17 s (72 k-points) on 16 vCPUs (AMD EPYC).", "r²SCAN single point with band energies, 3 runs (52 atoms, 18 k-points): from 11 s (bands at 15 k-points) to 24 s (bands at 55 k-points) on 16 vCPUs (AMD EPYC), summing to 57 s.", "r²SCAN+SOC single point with band energies (52 atoms, 18 k-points, with a search for the band edges over many further k-points): 1.7 min on 16 vCPUs (AMD EPYC).", "Together these used 64 vCPU-minutes.", "Of these, the runs added for a study of the band edges with spin–orbit coupling (methods run: r²SCAN, r²SCAN+SOC) used 49 vCPU-minutes.", "A calculation may also rest on runs that weren't added for it."]}}